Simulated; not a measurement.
{"formula": "Ca2Pd5Au5", "space_group": "Pmmm", "property": "optical response and colour of a metal", "method": {"name": "r²SCAN", "program": "dft", "known_error": "In our tests on 21 metals, its reflectance near 633 nm missed the measured one by 4 percentage points in the median, but by 19 to 28 in copper, TiN and AuAl₂, and in an earlier test by 38 in VN."}, "notes": ["The spectrum is that of independent particles, without local fields or spin–orbit coupling. The free electrons' damping isn't calculated, but taken as 0.1 eV. The transitions between bands are smeared by 0.1 eV, and their lifetimes, which would smooth peaks and dips, are left out.", "A reflectance is a flat surface's at normal incidence, and the colour is that of its mirror reflection in daylight. They and ε are means over polarisations. The film is free-standing and has that mean ε, and the sunlight is AM1.5G. The sphere is far smaller than the wavelength, and a value for a range is a mean over photon energy.", "r²SCAN puts the filled d bands of Au too high, so any transitions from them begin too low, in a true metal by some tenths of an eV.", "The lowest plasmon is taken as the first energy at which ε₁ rises through zero with an ε₂ under 2, or under 5 if that zero is sharp. The strongest peak of energy loss can lie far higher."], "structure": {"cell": {"a": 4.514, "b": 5.418, "c": 9.44}, "sites": [["Ca", "1a", 0, 0, 0], ["Ca", "1g", 0, 0.5, 0.5], ["Pd", "1d", 0.5, 0, 0.5], ["Pd", "4v", 0.5, 0.2494, 0.2518], ["Au", "1f", 0.5, 0.5, 0], ["Au", "2q", 0, 0, 0.3336], ["Au", "2r", 0, 0.5, 0.1745]], "relaxed_in": "r²SCAN", "starting_structure": "a calculated one from the Alexandria database"}, "values": {"unscreened_plasma_energy_of_free_electrons_eV": 4.5, "least_unscreened_plasma_energy_over_polarisations_eV": 3.73, "polarisation_of_plasmon_and_onset": "along a", "lowest_plasmon_eV": 6.91, "interband_onset_eV": null, "reflectance_percent": {"450 nm": 55, "550 nm": 59, "633 nm": 60, "650 nm": 60}, "permittivity_at_633_nm": {"ε1": -6.2, "ε2": 20}, "interband_ε2": {"0.5 eV": 35, "0.75 eV": 23, "1 eV": 23, "1.25 eV": 25, "1.5 eV": 28, "2 eV": 19, "3 eV": 9.5, "5 eV": 4.5}, "plasmonic_quality_−ε1/ε2_at_633_nm": 0.3, "colour_CIELAB": {"L*": 81, "a*": -1, "b*": 4, "C*": 4}, "sunlight_absorbed_by_an_opaque_piece_percent": 40, "daylight_through_a_10_nm_film_percent": 26, "width_of_hyperbolic_range_eV": 0.0, "absorption_of_a_small_sphere_in_water_um2_per_um3": {"400 to 700 nm": 19, "700 to 1350 nm": 4.6}, "mean_interband_ε2_from_800_to_2500_nm": 26}, "ground_state": {"method": "r²SCAN", "program": "dft", "energy_above_hull_meV_per_atom": 0, "magnetic_order": "none"}, "notes_on_the_results": {"notes": ["The free electrons' plasma energy is 4.50 eV (5.7 along a, 3.7 along b and 3.7 along c). The plasmon is given for light polarised along a, where the crystal conducts best. With the transitions between bands, the lowest plasmon lies at 6.91 eV, where that polarisation's ε₁ rises through zero and ε₂, with the free electrons' part, is 2.0. By axis, the lowest plasmons are: 6.91 eV along a, none under 8 eV (a zero at 0.74 eV is too damped) along b and none under 8 eV (a zero at 0.77 eV is too damped) along c.", "Up to 8 eV, the mean ε₂ of the transitions between bands has a local peak of 28 at 1.4 eV. For light polarised along a, the ε₂ of the transitions between bands is already over 1 at 0.3 eV, the lowest energy that is looked at, so no onset is given. A clear window, in which it stays under 1 just above the plasmon, is looked for only where the plasmon lies under 5 eV.", "At 633 nm, by axis, ε is −15 + 23i along a, −2.2 + 16i along b and −1.3 + 22i along c. Depending on the polarisation, it reflects 70% along a, 53% along b and 56% along c, a contrast of 17 points.", "The absorption of a small sphere of it in water has no strong, clear peak between 0.5 and 5 eV, but rises to 84 μm² per μm³ by 5 eV. The sphere's plasmon needs ε₁ near −3.5 and a small ε₂.", "From 5.03 eV to 6.47 eV, ε₁ is negative for one polarisation and positive for another, and that is the widest of several such stretches. But to count as hyperbolic it has to be larger in size than ε₂ in both, and no such range is 0.05 eV wide. Within that stretch it comes nearest at 6.20 eV, where ε is −0.82 + 2.6i along a, 0.63 + 4.5i along b and 0.00 + 4.8i along c."]}, "run_times": {"this_property": ["r²SCAN single point with independent-particle optics (12 atoms, 252 k-points, 126-point k-mesh for the optics, 206 bands, k·p interpolation between the k-points): 3.0 min on 4 vCPUs (AMD EPYC)."]}}